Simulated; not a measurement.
{"formula": "Cd3SiO5", "space_group": "P4/nmm", "property": "point defect", "of": {"defect": "interstitial H"}, "method": {"name": "HSE06 supercell at one k-point, with the atoms held where r²SCAN left them after a search in PBEsol, and corrected for its size", "program": "VASP 6.6.1, with our DFT code for the band gap and the permittivities, and pydefect 0.10.1 for the correction", "known_error": "Hydrogen's levels were 0.09 eV from measured ones on average in eight semiconductors."}, "notes": ["Charges from +1 to −1 were calculated, in a supercell of 72 atoms whose images lie 10.0 Å apart. There, at one mean-value k-point, away from Γ, VASP relaxed twelve defect structures with PBEsol, and then, with r²SCAN, the best at each charge that the defect held. A relaxation stops, often at its first step in the second functional, once it is predicted to gain under 4 meV more in the first or 8 meV in the second, and that gain is counted. One that runs out of steps may have up to 50 meV left. The size correction (after Kumagai and Oba) uses a static permittivity of 9.4 to 19.2 by axis.", "Only its likeliest places were calculated, so a lower one may have been missed. Only the nearest neighbours are listed, so longer bonds may be left out.", "The remaining notes are on the crystal's structure and ground state.", "The gap of an oxide of Zn, Cd, In or tetravalent Sn in r²SCAN is often half the real one."], "caution": "Some of these results are doubtful; see the notes after them.", "values": {"host_band_gap_eV": 2.52, "stable_charges": [1, 0], "transition_levels": [{"charges": "+1/0", "above_valence_band_eV": 2.5, "below_conduction_band_eV": 0.02, "kind": "shallow donor"}]}, "structure": {"origin_choice": 2, "cell": {"a": 6.827, "c": 4.997}, "sites": [["Cd", "2c", 0.25, 0.25, 0.4647], ["Cd", "4d", 0, 0, 0], ["Si", "2b", 0.75, 0.25, 0.5], ["O", "2c", 0.25, 0.25, 0.8938], ["O", "8i", 0.25, 0.5607, 0.3008]], "relaxed_in": "r²SCAN", "starting_structure": "a calculated one from the Materials Project"}, "ground_state": {"method": "r²SCAN", "program": "our DFT code", "energy_above_hull_meV_per_atom": 1, "magnetic_order": "none"}, "notes_on_the_results": {"notes": ["VASP then ran HSE06 on two of the defect's structures and on the perfect cell, with the atoms held. Those are the states that were stable in r²SCAN or might become so, and the hybrid hasn't tested any other charge. The valence-band top is the perfect cell's highest level, moved by r²SCAN's step from its k-point to the true top, and the gap of 2.5 eV is HSE06's by our DFT code.", "As the Fermi level rises through the gap, the defect's charge goes from +1 to 0. (+1/0) is shallow: no deeper state of its electron was found, and a hydrogen-like model with a calculated band mass of 0.28 free-electron masses binds it by roughly 0.017 eV. No negative state was found to be stable in the gap.", "Counting from the valence-band top, the study from r²SCAN's energies, in the same gap, has (+1/0) shallow, about 0.017 eV from the conduction-band bottom by a hydrogen-like model.", "At a charge of +1, it has 1 O at 0.97 Å.", "In HSE06 some of the charge is in a band at a charge of 0, so that state is left out.", "These further numbers aren't settled. A state at a charge of 0 isn't counted, since some of the charge is in a band. If it is counted, then by HSE06's own states, at +1 and 0, (+1/0) lies 0.43 eV inside the conduction band. The energy of so spread an electron depends on the cell. At its one k-point, the perfect crystal's lowest empty level lies 0.76 eV above the conduction-band bottom, and the electron gains up to 0.14 eV by exchange with itself.", "A shallow level's depth isn't the hybrid's own, since the model takes its mass and permittivity from the study in r²SCAN. HSE06 often makes so wide a gap too narrow, by a few tenths of an eV or, in the widest, by over 2 eV, so levels may lie further from one edge or both than is given, and one just inside the true gap may be missed."]}, "run_times": {"this_property": ["Our DFT code, r²SCAN single point (18 atoms, 48 k-points): 8 s on 4 vCPUs (Intel Xeon 6975P-C).", "Our DFT code, HSE06 single point with band energies (18 atoms, 54 k-points, bands at 1 k-point): 34 s on 16 vCPUs (AMD EPYC).", "Our DFT code, r²SCAN single point with band energies (18 atoms, 108 k-points, bands at 4 k-points): 18 s on 4 vCPUs (AMD EPYC).", "Our DFT code, r²SCAN DFPT Γ-point phonons, permittivity and Born charges with their ground state (18 atoms, 72 k-points, further k-points of its own for the field's response): 83 s on 16 vCPUs (AMD EPYC).", "pydefect, finite-size charge corrections, 13 runs: 1 to 3 s each on 4 vCPUs (AMD EPYC), summing to 34 s.", "Its runs, timed or not, include those on the perfect crystal, and the semilocal search for the defect's structures."]}}